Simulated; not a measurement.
{"formula": "Rh2ZnAl", "space_group": "Fm-3m", "property": "plasma frequency and Fermi velocity", "method": {"name": "r²SCAN", "program": "The DFT code and BoltzTraP2 26.3.1", "known_error": "In our tests on 28 metals, its plasma frequencies missed the measured ones by 13% in the median and were mostly too high, most of all in the magnets Fe and FeSn, at 1.7 and 2.6 times the measured."}, "notes": ["BoltzTraP2 interpolated the bands from 145 irreducible k-points. The sums over the Fermi surface are at 300 K, without spin–orbit coupling. The plasma frequency is Drude's, unscreened. All electrons are taken to have one mean free path λ, which isn't calculated. Correlations that make electrons heavier are left out."], "values": {"plasma_frequency_eV": 6.23, "rms_fermi_velocity_1e5_m_per_s": 8.64, "resistivity_times_mean_free_path_1e-16_ohm_m2": 11.4}, "structure": {"cell": {"a": 5.956}, "sites": [["Rh", "8c", 0.25, 0.25, 0.25], ["Zn", "4a", 0, 0, 0], ["Al", "4b", 0.5, 0.5, 0.5]], "relaxed_in": "r²SCAN", "starting_structure": "a calculated one from the Open Quantum Materials Database"}, "ground_state": {"method": "r²SCAN", "program": "dft", "energy_above_hull_meV_per_atom": 7, "magnetic_order": "none"}, "notes_on_the_results": {"notes": ["On their own k-mesh, these sums have 0.26 states per eV and atom at the Fermi level.", "The remaining notes are on the crystal's structure and ground state.", "The crystal lies 7 meV per atom above another structure of this formula, one from OQMD in space group P4/mmm."]}, "run_times": {"this_property": ["r²SCAN single point with band energies, 3 runs (4 atoms, 1,024 k-points): from 5 s (bands at 56 k-points) to 9 s (bands at 320 k-points) on 4 vCPUs (AMD EPYC), summing to 20 s.", "BoltzTraP2, band interpolation and Boltzmann transport, 2 runs (4 atoms, 4 bands): 7 s (56 irreducible k-points) and 8 s (145 irreducible k-points) on 4 vCPUs (AMD EPYC).", "Together these used 2.3 vCPU-minutes."]}}